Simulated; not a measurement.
{"formula": "Ag2HgSnTe4", "space_group": "I-42m", "property": "Mössbauer parameters", "of": {"nucleus": "119Sn"}, "method": {"name": "r²SCAN+rVV10", "program": "dft", "known_error": "In our tests its isomer shifts missed 27 measured ones by 0.12 mm/s on average, and its splittings were typically a quarter off, and too large for tin(II)."}, "notes": ["The parameters are for atoms at rest. Velocities are for the γ ray of 23.87 keV. The splitting has the sign of eQVzz, for the excited level's tabulated quadrupole moment Q of −132 mb (Stone, IAEA, INDC(NDS)-0833, 2021).", "The isomer shift is against CaSnO₃ or SnO₂, from the density at the nucleus by a straight line that is fitted to the measured shifts of 27 sites. How well it ranks similar crystals hasn't been tested.", "Spin–orbit coupling is left out, which can move the gradients at and beside Hg, Sn and Te. In our tests it moved some heavy elements' by next to nothing, and Bi's in Bi₂Se₃ by over half.", "The remaining notes are on the crystal's structure and ground state.", "r²SCAN+rVV10 puts Cu's and Ag's filled d levels too high, so such a compound's gap is typically 0.6 to 1.1 eV too narrow, and can close."], "values": {"sites": {"Sn": {"isomer_shift_mm_per_s": 1.97, "quadrupole_splitting_mm_per_s": -0.01, "Vzz_1e21_V_per_m2": 0.151, "asymmetry": 0, "Vzz_axis": "along c"}}}, "structure": {"cell": {"a": 6.433, "c": 12.883}, "sites": [["Ag", "4d", 0, 0.5, 0.25], ["Hg", "2a", 0, 0, 0], ["Sn", "2b", 0, 0, 0.5], ["Te", "8i", 0.2457, 0.2457, 0.3706]], "relaxed_in": "r²SCAN+rVV10", "starting_structure": "a calculated one, made by putting other elements into a structure from the Materials Project or the Crystallography Open Database and relaxing it with the learned potential PET-OMat"}, "ground_state": {"method": "r²SCAN+rVV10", "program": "dft", "energy_above_hull_meV_per_atom": 20, "magnetic_order": "none"}, "notes_on_the_results": {"notes": ["By Löwdin's projections, Sn's valence shell holds 1.41 s and 2.21 p electrons, of which the p orbital along the axis of Vzz holds 0.73 electrons, and the two across it 0.74 each on average. These counts move charge from anions to cations, so they compare only between sites with like neighbours, and to about 0.03 electron. In our tests an imbalance of under 0.2 electron followed the gradient poorly. In a few test crystals an s electron was worth about +3.6 mm/s of shift, and a p electron −0.4."]}, "run_times": {"this_property": ["r²SCAN+rVV10 single point with electric field gradients, 2 runs (8 atoms): 19 s (800 k-points) and 24 s (1,600 k-points) on 16 vCPUs (AMD EPYC).", "r²SCAN+rVV10 single point (8 atoms, 392 k-points): 49 s on 4 vCPUs (AMD EPYC).", "Together these used 15 vCPU-minutes."]}}